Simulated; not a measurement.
{"formula": "ZrNiBC", "space_group": "P4/nmm", "property": "plasma frequency and Fermi velocity", "method": {"name": "r²SCAN", "program": "The DFT code and BoltzTraP2 26.3.1", "known_error": "In our tests on 28 metals, its plasma frequencies missed the measured ones by 13% in the median and were mostly too high, most of all in the magnets Fe and FeSn, at 1.7 and 2.6 times the measured."}, "notes": ["BoltzTraP2 interpolated the bands from 228 irreducible k-points. The sums over the Fermi surface are at 300 K, without spin–orbit coupling. The plasma frequency is Drude's, unscreened. All electrons are taken to have one mean free path λ, which isn't calculated. Correlations that make electrons heavier are left out."], "structure": {"origin_choice": 2, "cell": {"a": 3.381, "c": 7.459}, "sites": [["Zr", "2c", 0.25, 0.25, 0.3416], ["Ni", "2a", 0.75, 0.25, 0], ["B", "2c", 0.25, 0.25, 0.8416], ["C", "2c", 0.25, 0.25, 0.6373]], "relaxed_in": "r²SCAN", "starting_structure": "a calculated one, made by putting other elements into a structure from the Materials Project or the Crystallography Open Database and relaxing it with the learned potential PET-OMat"}, "values": {"plasma_frequency_eV": 4.63, "rms_fermi_velocity_1e5_m_per_s": 4.26, "resistivity_times_mean_free_path_1e-16_ohm_m2": 10.7, "lowest_plasma_frequency_eV": 4.09, "highest_plasma_frequency_eV": 5.55, "resistivity_times_mean_free_path_along_best_axis_1e-16_ohm_m2": 8.18, "resistivity_times_mean_free_path_along_worst_axis_1e-16_ohm_m2": 12.6}, "ground_state": {"method": "r²SCAN", "program": "dft", "energy_above_hull_meV_per_atom": 0, "magnetic_order": "none"}, "notes_on_the_results": {"notes": ["The plasma frequency is 4.09 eV in the ab plane and 5.55 along c, with a root mean square of 4.63. On their own k-mesh, these sums have 0.48 states per eV and atom at the Fermi level.", "The resistivity times λ is 12.6 × 10⁻¹⁶ Ω m² in the ab plane and 8.18 along c, with a harmonic mean of 10.7."]}, "run_times": {"this_property": ["r²SCAN single point with band energies, 2 runs (8 atoms, 512 k-points): 13 s (bands at 93 k-points) and 16 s (bands at 228 k-points) on 4 vCPUs (AMD EPYC).", "r²SCAN single point with band energies (8 atoms, 512 k-points, bands at 320 k-points): 8 s on 16 vCPUs (AMD EPYC).", "BoltzTraP2, band interpolation and Boltzmann transport, 2 runs (8 atoms, 4 bands): 6 s (93 irreducible k-points) and 7 s (228 irreducible k-points) on 4 vCPUs (AMD EPYC).", "Together these used 4.9 vCPU-minutes."]}}